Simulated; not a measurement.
{"formula": "CdTl2SnPo4", "space_group": "I-42m", "property": "effective masses", "method": {"name": "r²SCAN+rVV10 without spin–orbit coupling or phonons, as the bare bands' conductivity masses, averaged over each edge's carriers at 300 K", "program": "The DFT code and BoltzTraP2 26.3.1"}, "notes": ["A carrier's mass is the harmonic mean over directions.", "The distance to the next band is the least at one k-point, among the states within 0.1 eV of the edge.", "Spin–orbit coupling on its heavy atoms can change the masses markedly.", "Coordinates of k are in the reciprocal axes of the conventional cell.", "The remaining notes are on the crystal's structure and ground state.", "Nearly all the compounds of Po from which the hull is built are copies of like elements' compounds, so a missing competing phase is likelier than usual.", "Without spin–orbit coupling, the gap in r²SCAN+rVV10 of a compound of Pb, Bi or Po can be far wider than the real one, as it is in PbTe and Bi₂Te₃.", "With spin–orbit coupling a gap in r²SCAN+rVV10 is usually too narrow, so it needn't be nearer the real one than the gap without."], "caution": "Some of these results are doubtful; see the notes after them.", "structure": {"cell": {"a": 8.662, "c": 7.314}, "sites": [["Cd", "2a", 0, 0, 0], ["Tl", "4c", 0, 0.5, 0], ["Sn", "2b", 0, 0, 0.5], ["Po", "8i", 0.186, 0.186, 0.2573]], "relaxed_in": "r²SCAN+rVV10", "starting_structure": "a guess, made by putting other elements into another crystal's structure, with its cell estimated from like compounds, by learned potentials and a fit to DFT's volumes"}, "values": {"electron_mass_mₑ": 0.15, "electron_masses_by_direction_mₑ": {"in the ab plane": 0.16, "along c": 0.12}, "electron_density_of_states_mass_mₑ": 0.35, "effective_density_of_conduction_states_at_300_K_per_cm3": 5.3e+18, "conduction_bottom_at": "near k = (0.5, 0.5, 0.27)", "distance_to_the_next_conduction_band_eV": 1.81, "hole_mass_mₑ": 0.36, "hole_masses_by_direction_mₑ": {"in the ab plane": 0.27, "along c": 1.2}, "hole_density_of_states_mass_mₑ": 0.43, "effective_density_of_valence_states_at_300_K_per_cm3": 7e+18, "valence_top_at": "zone-boundary point k = (1, 0, 0)", "distance_to_the_next_valence_band_eV": 0.4}, "ground_state": {"method": "r²SCAN+rVV10", "program": "dft", "energy_above_hull_meV_per_atom": 0, "magnetic_order": "none"}, "notes_on_the_results": {"notes": ["Spin–orbit coupling may invert these bands, which would make these masses false."], "on_the_method": {"known_error": "Spin–orbit coupling takes much of this crystal's gap, so these masses can be far off, which our tests don't cover."}}, "run_times": {"this_property": ["r²SCAN+rVV10 single point with band energies (8 atoms, 5×5×5 k-mesh, bands at 27 k-points): 59 s on 4 vCPUs (Intel Xeon).", "r²SCAN+rVV10 single point with band energies, 5 runs (8 atoms, 5×5×5 k-mesh): from 45 s (bands at 131 k-points) to 71 s (bands at 248 k-points) on 16 vCPUs (Intel Xeon), summing to 4.8 min.", "BoltzTraP2, band interpolation and Boltzmann transport (8 atoms, 3 bands, 617 irreducible k-points): 13 s on 4 vCPUs (Intel Xeon).", "Together these used 81 vCPU-minutes."]}}